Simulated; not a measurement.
{"formula": "PdAu3F9", "space_group": "Cc", "property": "Bader charges", "method": {"name": "r²SCAN, with Bader's analysis of the density", "program": "our DFT code", "known_error": "In our tests on over 100 crystals, our DFT code's and VASP's mean charges of an element differed by 0.01 e in the median, and by about 0.3 e at most, in perchlorates, where our DFT code's match a calculation with all the electrons."}, "notes": ["Sites are numbered by element in the order of the structure's list, and are given only where an element's atoms differ by 0.05 e or more.", "A Bader charge is not an oxidation state: in a salt it's usually smaller, and in an alloy it also counts how the atoms share the space.", "Our own script averages the atoms' charges, and gives any maximum of the density on a bond between two like atoms of a non-metal or metalloid to those atoms.", "Electrons between the atoms, as in an electride, count as an atom's unless the density has a maximum there.", "The values leave out spin–orbit coupling."], "caution": "The crystal's structure or ground state is in some doubt; see the notes after the results.", "values": {"mean_charges_e": {"Pd": 1.76, "Au": 1.09, "F": -0.56}, "charges_of_unlike_sites_e": {"Au1": 1.15, "Au2": 1.1, "Au3": 1.02, "F1": -0.54, "F2": -0.54, "F3": -0.57, "F4": -0.55, "F5": -0.57, "F6": -0.54, "F7": -0.57, "F8": -0.57, "F9": -0.59}, "mean_basin_volumes_Å3": {"Pd": 11.1, "Au": 20.8, "F": 14.2}}, "structure": {"cell": {"a": 14.232, "b": 7.771, "c": 9.27, "beta": 127.73}, "sites": [["Pd", "4a", 0, 0.1563, 0], ["Au", "4a", -0.0087, 0.3827, 0.6429], ["Au", "4a", 0.2341, 0.1292, 0.6316], ["Au", "4a", 0.3096, 0.4312, 0.6626], ["F", "4a", 0.0542, 0.1217, 0.2419], ["F", "4a", 0.0261, 0.4048, 0.0409], ["F", "4a", 0.1432, 0.2342, 0.709], ["F", "4a", 0.1634, 0.1231, 0.0832], ["F", "4a", 0.1663, 0.4694, 0.4197], ["F", "4a", 0.3417, 0.316, 0.414], ["F", "4a", 0.3381, 0.023, 0.5801], ["F", "4a", 0.4543, 0.4033, 0.9245], ["F", "4a", 0.4337, 0.3171, 0.2375]], "relaxed_in": "r²SCAN", "starting_structure": "a calculated one from the Alexandria database"}, "ground_state": {"method": "r²SCAN", "program": "our DFT code", "energy_above_hull_meV_per_atom": 125, "magnetic_order": "none"}, "notes_on_the_results": {"notes": ["The remaining notes are on the crystal's structure and ground state.", "The crystal's relaxation moved far from the starting structure.", "The ground state's bands, in r²SCAN, touch or overlap only slightly, and that functional can close a real gap."]}, "run_times": {"this_property": ["Our DFT code, r²SCAN single point with Bader charges (26 atoms, 240 k-points): 51 s on 16 vCPUs (AMD EPYC)."]}}